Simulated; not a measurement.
{"formula": "ZnSnAs2", "space_group": "I-42d", "property": "relaxed structure and ground state", "method": {"name": "r²SCANh", "program": "dft", "in_general": "The crystal is relaxed with density functional theory in a plane-wave PAW code, using r²SCANh, a hybrid of r²SCAN with a tenth of exact exchange, with spin. DFT starts from a learned potential's guess (PET-MAD or PET-OMat) where that lies near the starting structure, and from the starting structure too where the guess goes far. A few collinear magnetic orders are tried wherever a moment survives, and the relaxation keeps the starting symmetry unless such an order lowers it. All this is at 0 K, for perfectly ordered crystals, without zero-point energy, spin–orbit coupling, a Hubbard U or long-range dispersion forces. Here r²SCAN relaxes each crystal first and searches its magnetic orders. r²SCANh then relaxes it again on a coarser k-mesh, and its energy is corrected to the usual mesh by the change that r²SCAN shows between the two. That leaves an error of about 2 meV per atom in an insulator, and up to 20 in a metal. Where both functionals give a crystal no moments and a gap of over 0.15 eV, and r²SCAN shows that the coarser mesh displaces its structure, that is corrected in the same way."}, "structure": {"cell": {"a": 5.855, "c": 11.737}, "sites": [["Zn", "4a", 0, 0, 0], ["Sn", "4b", 0, 0, 0.5], ["As", "8d", 0.2284, 0.25, 0.125]], "relaxed_in": "r²SCANh", "starting_structure": "a measured one from the Crystallography Open Database", "before_relaxation": {"space_group": "I-42d", "cell": {"a": 5.851, "c": 11.702}, "sites": [["Zn", "4a", 0, 0, 0], ["Sn", "4b", 0, 0, 0.5], ["As", "8d", 0.237, 0.25, 0.125]]}}, "values": {"volume_Å3_per_atom": 25.15, "density_g_per_cm3": 5.51, "formation_energy_eV_per_atom": -0.278, "band_gap_eV": 0.82, "least_direct_gap_eV": 0.82, "magnetic_order": "none"}, "measured": ["Measured at an unlisted temperature: a = 5.851 Å and c = 11.702 Å (Pfister, Acta Crystallographica 16, 153, 1963; COD 2310651). The relaxed volume is 0.4% larger. In the measured cell, the relaxed fractional coordinates put every atom within 0.05 Å of its measured place."], "notes_on_the_results": {"notes": ["Relaxed ZnSnAs₂: space group I-42d, 8 atoms in the primitive cell, 25.15 Å³ per atom, 5.51 g/cm³", "Neighbours: Zn has 4 As at 2.47 Å [ZnAs₄ tetrahedron]. Sn has 4 As at 2.61 Å [SnAs₄ tetrahedron]. As has 2 Zn at 2.47 Å and 2 Sn at 2.61 Å.", "Formation energy: −0.278 eV per atom, from hcp Zn (space group P6_3/mmc), grey Sn (space group Fd-3m) and grey As (space group R-3m).", "Magnetism: no moments.", "r²SCAN had relaxed the crystal to 25.28 Å³ per atom.", "Band gap (r²SCANh): 0.82 eV, direct, at Γ. On this structure r²SCAN's gap is 0.37 eV, and direct."]}, "run_times": {"this_calculation": ["r²SCAN single point, 7 runs (8 atoms): from 6 s (75 k-points, light settings) to 36 s (75 k-points, spin-polarised) on 4 vCPUs (Intel Xeon), summing to 1.8 min.", "r²SCAN relaxation (8 atoms, 5×5×5 k-mesh, 4 steps): 44 s on 4 vCPUs (Intel Xeon).", "r²SCANh relaxation (8 atoms, 75 k-points, 4 steps): 5.6 min on 16 vCPUs (Intel Xeon).", "r²SCAN single point with band energies, 3 runs (8 atoms, 147 k-points): from 11 s (bands at 3 k-points) to 28 s (bands at 70 k-points) on 4 vCPUs (Intel Xeon), summing to 52 s.", "r²SCANh single point (8 atoms, 75 k-points): 26 s on 16 vCPUs (Intel Xeon).", "r²SCANh single point with band energies (8 atoms, 75 k-points, bands at 2 k-points): 61 s on 16 vCPUs (AMD EPYC).", "Together these used 2.1 vCPU-hours."]}}